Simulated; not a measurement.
{"formula": "Sr2P2S6·10H2O", "space_group": "P-1", "property": "Bader charges", "method": {"name": "r²SCAN+rVV10, with Bader's analysis of the density", "program": "our DFT code", "known_error": "In our tests on over 100 crystals, our DFT code's and VASP's mean charges of an element differed by 0.01 e in the median, and by about 0.3 e at most, in perchlorates, where our DFT code's match a calculation with all the electrons."}, "notes": ["Sites are numbered by element in the order of the structure's list, and are given only where an element's atoms differ by 0.05 e or more.", "A Bader charge is not an oxidation state: in a salt it's usually smaller, and in an alloy it also counts how the atoms share the space.", "Our own script averages the atoms' charges, and gives any maximum of the density on a bond between two like atoms of a non-metal or metalloid to those atoms.", "The remaining notes are on the crystal's structure and ground state.", "The gap in r²SCAN+rVV10 is typically 20 to 30% too narrow, by our tests."], "values": {"mean_charges_e": {"Sr": 1.68, "H": 0.61, "P": 1.39, "O": -1.26, "S": -0.94}, "charges_of_unlike_sites_e": {"H1": 0.6, "H2": 0.61, "H3": 0.59, "H4": 0.63, "H5": 0.64, "H6": 0.61, "H7": 0.6, "H8": 0.59, "H9": 0.6, "H10": 0.6, "H11": 0.6, "H12": 0.61, "H13": 0.63, "H14": 0.6, "H15": 0.6, "H16": 0.6, "H17": 0.6, "H18": 0.6, "H19": 0.6, "H20": 0.63}, "mean_basin_volumes_Å3": {"Sr": 17.2, "H": 2.1, "P": 10.8, "O": 17.9, "S": 30.6}}, "structure": {"cell": {"a": 8.24, "b": 9.047, "c": 12.604, "alpha": 91.49, "beta": 100.78, "gamma": 92.48}, "sites": [["Sr", "2i", 0.0056, -0.0012, 0.3249], ["Sr", "2i", 0.4734, 0.4865, 0.8187], ["H", "2i", 0.019, 0.7582, 0.4955], ["H", "2i", 0.0542, 0.2771, 0.1913], ["H", "2i", 0.0773, 0.2649, 0.8341], ["H", "2i", 0.1065, 0.3539, 0.7335], ["H", "2i", 0.097, 0.6032, 0.7174], ["H", "2i", 0.1642, 0.3181, 0.3028], ["H", "2i", 0.1714, 0.2174, 0.5344], ["H", "2i", 0.1597, 0.6196, 0.1493], ["H", "2i", 0.1877, 0.5395, 0.6298], ["H", "2i", 0.2149, 0.5888, 0.272], ["H", "2i", 0.2222, 0.5826, 0.9747], ["H", "2i", 0.2666, 0.4198, 0.9972], ["H", "2i", 0.29, 0.9591, 0.5615], ["H", "2i", 0.3391, 0.8588, 0.6577], ["H", "2i", 0.3804, 0.9047, 0.4014], ["H", "2i", 0.3708, 0.0763, 0.4108], ["H", "2i", 0.3709, 0.18, 0.1159], ["H", "2i", 0.3785, 0.1523, 0.8778], ["H", "2i", 0.4363, 0.8345, 0.1308], ["H", "2i", 0.529, 0.764, 0.9697], ["P", "2i", 0.1053, 0.9223, 0.0103], ["P", "2i", 0.4553, 0.6153, 0.4971], ["O", "2i", 0.0557, 0.274, 0.2692], ["O", "2i", 0.0627, 0.1656, 0.5103], ["O", "2i", 0.0923, 0.2535, 0.7592], ["O", "2i", 0.1798, 0.5315, 0.7064], ["O", "2i", 0.2306, 0.559, 0.1998], ["O", "2i", 0.2639, 0.9361, 0.6321], ["O", "2i", 0.3123, 0.9829, 0.4225], ["O", "2i", 0.312, 0.5141, 0.977], ["O", "2i", 0.428, 0.2679, 0.0939], ["O", "2i", 0.4728, 0.2246, 0.8852], ["S", "2i", 0.0027, 0.2868, 0.0008], ["S", "2i", 0.2057, 0.5888, 0.4579], ["S", "2i", 0.2316, 0.9469, 0.8901], ["S", "2i", 0.2392, 0.9728, 0.1597], ["S", "2i", 0.442, 0.2777, 0.6147], ["S", "2i", 0.4565, 0.2948, 0.3524]], "relaxed_in": "r²SCAN+rVV10", "starting_structure": "a measured one from the Crystallography Open Database"}, "ground_state": {"method": "r²SCAN+rVV10", "program": "our DFT code", "energy_above_hull_meV_per_atom": 25, "magnetic_order": "none"}, "run_times": {"this_property": ["Our DFT code, r²SCAN+rVV10 single point with Bader charges (80 atoms, 48 k-points): 52 s on 16 vCPUs (AMD EPYC)."]}}